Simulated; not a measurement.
{"formula": "MnTiO3", "space_group": "R3c", "property": "magnetic ground state among collinear orders", "method": {"name": "r²SCAN+U (U = 1.7 eV on Mn and 1.4 eV on Ti)", "program": "dft", "known_error": "On oxides and halides with a U in our tests, it told rightly whether a magnet has a net moment or is an antiferromagnet in 158 of 184, missed measured ordered moments by 0.3 μB on average, and gave an order to 10 of 11 that really have none. Its competing phases and elements may have used one too. Put on one zero, their energies agreed within 0.13 meV per atom in nine of ten, but about one magnetic run in fifty ended in another state."}, "notes": ["The moments are spins alone, and a site's is that within a sphere whose radius is about 0.4 of its atom's shortest bond.", "The measured crystal that matches it was made under high pressure, and may be only metastable at normal pressure.", "A real form can lie above another if it is made at high pressure or temperature. DFT can also misrank two forms, as r²SCAN puts rutile above anatase, and hcp Co above bcc.", "In our tests on oxides of divalent Mn or Ni, the gap in r²SCAN with a U was mostly too narrow, by up to 1.8 eV."], "caution": "Some of these results are doubtful; see the notes after them.", "values": {"magnetic_order": "antiferromagnetic", "kind_of_order_is_decided_in_this_method": true, "net_moment_μB_per_formula_unit": 0.0, "site_moments_μB": {"Mn": [4.16, -4.16], "Ti": [0.04, -0.04]}, "list_of_orders": [{"order": "the ground state's order (spins opposed in all of the Mn–Mn pairs at 3.78 Å, none at 5.21 Å and none at 5.48 Å)", "energy_meV_per_magnetic_atom": -21}, {"order": "spins opposed in 2/3 of the Mn–Mn pairs at 3.78 Å, 2/3 at 5.21 Å and 2/3 at 5.48 Å", "energy_meV_per_magnetic_atom": -19.8}, {"order": "spins opposed in half of the Mn–Mn pairs at 3.78 Å, none at 5.21 Å and all at 5.48 Å", "energy_meV_per_magnetic_atom": -15.9}, {"order": "spins opposed in half of the Mn–Mn pairs at 3.78 Å, 2/3 at 5.21 Å and 1/3 at 5.48 Å", "energy_meV_per_magnetic_atom": -15.1}, {"order": "parallel spins", "energy_meV_per_magnetic_atom": 0}]}, "structure": {"cell": {"a": 5.203, "c": 13.777}, "sites": [["Mn", "6a", 0, 0, 0], ["Ti", "6a", 0, 0, 0.2219], ["O", "18b", 0.0568, 0.342, 0.2851]], "relaxed_in": "r²SCAN+U (U = 1.7 eV on Mn and 1.4 eV on Ti)", "starting_structure": "a measured one from the Crystallography Open Database"}, "measured": ["The measured magnetic order is antiferromagnetic (quoted by Deng et al., Journal of Materials Research, 2012).", "The measured ordered moment of its Mn atoms is 3.9 μB, at 2 K, by neutron diffraction (Arévalo-López and Attfield, Physical Review B, 2013).", "A real order can be non-collinear, or repeat over a longer distance than any of the few arrangements that are calculated.", "An ordered moment that is measured by neutrons includes the orbital part, and in an antiferromagnet is lowered by zero-point fluctuations of the spins, while a calculated one is the spin within a sphere."], "ground_state": {"method": "r²SCAN+U", "program": "dft", "energy_above_hull_meV_per_atom": 37}, "notes_on_the_results": {"notes": ["By their coarse meshes of k-points, the list's energies can be several meV off.", "The crystal lies 37 meV per atom above another structure of this formula, a measured one (COD 9007384) in space group R-3.", "Spins are opposed in all of the Mn–Mn pairs at 3.78 Å and in none at 5.20 Å. The spins form alternating (001) layers, 2.3 Å apart.", "This is the lowest state found from seven collinear starts. The list's distances and energies, per Mn, are from rougher runs with fewer k-points, on the structure relaxed from parallel spins. With the two compared states relaxed and with the full k-points, this state lies 22 meV per Mn below parallel spins. The list leaves out further states, from −13.9 up."]}}